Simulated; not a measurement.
{"formula": "BaMgSn", "space_group": "P4/nmm", "property": "band gap", "method": {"name": "HSE06, without phonons or spin–orbit coupling, but for the values that name the coupling", "program": "dft", "known_error": "In our tests HSE06 closed several narrow gaps, of up to 0.3 eV, and an optical one of 0.75 eV. A zero can also be false where the real crystal has a lower symmetry."}, "caution": "The crystal's structure or ground state is in some doubt; see the notes after the results.", "structure": {"origin_choice": 2, "cell": {"a": 4.938, "c": 8.185}, "sites": [["Ba", "2c", 0.25, 0.25, 0.3315], ["Mg", "2a", 0.75, 0.25, 0], ["Sn", "2c", 0.25, 0.25, 0.789]], "relaxed_in": "r²SCAN", "starting_structure": "a calculated one from the Alexandria database"}, "values": {"band_gap_eV": 0.0, "band_gap_with_spin_orbit_eV": 0.0}, "ground_state": {"method": "r²SCAN", "program": "dft", "energy_above_hull_meV_per_atom": 0, "band_gap_eV": 0.0, "band_gap_with_spin_orbit_eV": 0.0, "magnetic_order": "none"}, "notes_on_the_results": {"notes": ["The valence and conduction bands overlap, by at least 0.40 eV.", "When HSE06 is made self-consistent with spin–orbit coupling, any gap is still under 0.05 eV.", "The remaining notes are on the crystal's structure and ground state.", "Learned potentials relaxed some other structures of this formula and put them higher, and DFT didn't calculate them, so one may still be lower."]}, "run_times": {"this_property": ["HSE06 single point with band energies (6 atoms, 72 k-points, bands at 7 k-points): 95 s on 16 vCPUs (AMD EPYC).", "HSE06+SOC single point with band energies (6 atoms, 72 k-points, bands at 3 k-points): 5.5 min on 16 vCPUs (AMD EPYC).", "Together these used 1.9 vCPU-hours."]}}